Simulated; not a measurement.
{"material": "amorphous Al₄₆Hf₃₅Si₁₉ oxide", "family": "amorphous high-κ oxides", "design": {"base": "Al", "second": "Hf", "second_percent": 35, "third": "Si", "third_percent": 19, "fourth": null, "fourth_percent": 0, "nitrogen": 0}, "nominal_atomic_percent": {"Al": 16.61, "Hf": 12.64, "O": 63.9, "Si": 6.86}, "method": "One cell of this glass, which learned potentials quenched from the melt and DFT then relaxed. One cell's values scatter about the glass's. Springs kept the hot anions from pairing. So fast a quench leaves more disorder than a real glass has, and the composition may really crystallise or unmix. VASP then calculated the cells in r²SCAN+rVV10 at one k-point, without spin. A cell counts as relaxed if no force is over 0.15 eV/Å. A learned potential proposes how the ions follow a strain or a field, and directions in which it slides are pinned. That can leave one cell's modulus a fifth too high. The moduli are Voigt's averages, an upper bound. Neighbours are counted within 1.32 times the cation's usual distance to its three nearest anions, and their means are over the cations. The mean bond length averages each kind of bond's median. The formation energy is from the elements' crystals and molecules, whose runs had their own cutoff and k-meshes, with no correction. The electrons' responses are plain r²SCAN's. The spectrum is of independent electrons on a finer mesh, with the empty bands raised by HSE06's shift. Tauc's line is fitted where α is 30,000 to 200,000 per cm, and no gap is given where it ends well below the cells' lowest transitions. The index is at 633 nm, from ε∞ in a finite field, with that spectrum's dispersion.", "check_against_measurements": {"summary": "Against measurements on dense films and bulk glasses of oxides and oxynitrides, this method's mean error, and its root-mean-square error in a change, were: density 1% low and 5% (45 cases); Young's modulus 18% low and 21% (29 cases); index 1% high and 3% (34 cases); dielectric constant κ 3% low and 37% (76 cases); Tauc gap 13% low and 23% (31 cases, and 1 with no value). Over amorphous materials of all sorts, they were 1% high and 2% for 50 bond lengths, and 1% high and 13% for 53 coordination numbers. No formation energy or thermal conductivity was compared.", "properties": {"density": {"bar": "met", "least_change_taken_as_resolved": "12%"}, "Young's modulus": {"bar": "missed, with an error in a change of 21% (23% among films), against a bar of 11% and 64% for predicting no change", "least_change_taken_as_resolved": "26%"}, "refractive index": {"bar": "missed, with an error in a change of 4.1% among films, against a bar of 3.5% and 19% for predicting no change", "least_change_taken_as_resolved": "7%"}, "dielectric constant κ": {"bar": "missed, with an error in a change of 37% (45% among films), against a bar of 15% and 90% for predicting no change", "least_change_taken_as_resolved": "57%"}, "Tauc gap": {"bar": "missed, with an error in a change of 23%, against a bar of 9% and 39% for predicting no change", "least_change_taken_as_resolved": "26%"}, "mean bond length": {"bar": "missed, with an error in a change of 2.7% among films, against a bar of 2% and 22% for predicting no change", "least_change_taken_as_resolved": "4%"}, "mean coordination number": {"bar": "missed, with an error in a change of 13% (15% among films), against a bar of 10% and 69% for predicting no change", "least_change_taken_as_resolved": "17%"}}}, "atoms_in_the_cell": {"Al": 16, "Hf": 12, "O": 62, "Si": 7}, "density_g_per_cm3": 5.591, "youngs_modulus_gpa": 153.13, "mean_coordination": 5.2, "mean_bond_length_angstrom": 1.917, "formation_energy_ev_per_atom": -3.33, "static_dielectric_constant": 11.921, "refractive_index": 1.818, "tauc_gap_ev": 5.915, "bulk_modulus_gpa": 122.48, "shear_modulus_gpa": 59.278, "electronic_dielectric_constant": 3.239, "hse06_gap_between_levels_at_gamma_ev": 5.877, "failures": [], "structure_from_the_learned_potential": {"cubic_cell_side_angstrom": 10.381, "positions_angstrom": {"Al": [[4.84, 7.851, 7.4], [0.854, 3.094, 0.486], [1.696, 7.062, 7.495], [1.92, 0.532, 8.809], [6.096, 5.326, 0.941], [7.01, 9.169, 9.295], [3.171, 4.503, 1.749], [3.218, 1.627, 0.573], [0.405, 8.543, 10.1], [7.381, 6.54, 8.664], [0.53, 0.343, 3.77], [4.783, 4.333, 9.199], [7.733, 1.417, 7.647], [8.593, 8.049, 1.39], [8.204, 8.938, 4.44], [0.232, 5.796, 10.37]], "Hf": [[2.046, 3.639, 7.96], [3.16, 6.838, 10.082], [8.681, 3.761, 9.772], [5.337, 5.19, 4.35], [0.389, 7.813, 4.342], [5.679, 10.226, 5.167], [9.493, 9.226, 7.083], [8.647, 4.966, 2.76], [6.458, 2.371, 2.089], [4.779, 1.004, 7.866], [5.62, 8.286, 2.026], [1.681, 4.868, 4.749]], "O": [[6.387, 1.47, 3.982], [9.084, 8.256, 3.062], [3.248, 7.687, 8.139], [6.031, 3.763, 5.463], [1.643, 5.476, 6.697], [4.511, 4.35, 0.568], [3.269, 5.189, 8.811], [1.404, 9.22, 3.091], [5.976, 7.814, 8.757], [4.752, 7.012, 3.415], [7.494, 6.439, 1.7], [6.583, 0.407, 8.763], [4.889, 6.848, 0.775], [2.646, 3.349, 5.895], [5.787, 4.505, 2.623], [1.757, 1.179, 4.583], [2.038, 8.442, 0.567], [7.437, 3.9, 0.987], [10.378, 5.905, 3.771], [7.67, 1.066, 1.272], [8.444, 8.295, 8.586], [0.615, 4.256, 9.495], [6.431, 1.481, 6.444], [3.975, 9.192, 4.626], [3.618, 0.399, 9.444], [2.091, 5.723, 0.964], [3.996, 9.312, 1.94], [7.084, 8.784, 0.667], [2.31, 7.011, 4.458], [8.498, 2.385, 5.872], [9.801, 2.051, 0.199], [0.788, 9.597, 8.723], [7.882, 3.33, 3.631], [7.354, 5.901, 4.365], [1.896, 2.162, 9.602], [0.832, 8.132, 6.402], [0.223, 3.518, 4.634], [10.005, 4.482, 1.297], [9.913, 1.088, 2.619], [1.039, 6.95, 9.152], [4.218, 1.272, 5.675], [8.837, 5.694, 9.35], [7.621, 2.932, 8.467], [9.225, 0.593, 7.724], [2.03, 0.538, 1.288], [9.994, 7.272, 0.734], [9.882, 9.761, 4.892], [2.288, 3.036, 1.489], [4.802, 1.778, 1.306], [2.353, 1.262, 7.267], [7.041, 6.327, 6.959], [9.091, 4.933, 6.191], [8.931, 7.521, 5.537], [4.95, 9.538, 6.986], [4.304, 2.934, 8.3], [4.548, 6.851, 5.88], [0.238, 3.076, 7.256], [3.321, 4.674, 3.551], [6.619, 9.122, 3.6], [6.269, 5.272, 9.431], [9.59, 9.688, 0.637], [7.517, 9.557, 5.95]], "Si": [[9.732, 3.447, 5.99], [7.05, 2.563, 5.067], [8.097, 6.124, 5.798], [2.401, 9.468, 1.784], [3.813, 7.632, 4.61], [2.691, 1.713, 5.717], [9.263, 0.825, 1.182]]}}, "structure_relaxed_by_dft": {"cubic_cell_side_angstrom": 10.377, "positions_angstrom": {"Al": [[4.837, 7.849, 7.401], [0.854, 3.113, 0.491], [1.694, 7.057, 7.491], [1.92, 0.54, 8.81], [6.094, 5.328, 0.941], [7.012, 9.172, 9.288], [3.178, 4.504, 1.746], [3.216, 1.628, 0.58], [0.396, 8.547, 10.089], [7.378, 6.539, 8.663], [0.525, 0.333, 3.771], [4.783, 4.334, 9.202], [7.738, 1.421, 7.631], [8.59, 8.055, 1.388], [8.2, 8.936, 4.439], [0.216, 5.8, 10.356]], "Hf": [[2.058, 3.64, 7.961], [3.148, 6.857, 10.08], [8.689, 3.758, 9.761], [5.326, 5.187, 4.362], [0.386, 7.795, 4.333], [5.68, 10.22, 5.158], [9.495, 9.223, 7.071], [8.61, 4.964, 2.751], [6.448, 2.383, 2.092], [4.773, 1.007, 7.852], [5.624, 8.274, 2.02], [1.684, 4.864, 4.747]], "O": [[6.377, 1.47, 3.973], [9.076, 8.25, 3.062], [3.244, 7.684, 8.134], [6.039, 3.766, 5.465], [1.649, 5.47, 6.698], [4.527, 4.326, 0.579], [3.262, 5.188, 8.829], [1.4, 9.208, 3.089], [5.973, 7.816, 8.757], [4.764, 7.006, 3.417], [7.467, 6.455, 1.697], [6.585, 0.407, 8.744], [4.875, 6.835, 0.78], [2.646, 3.349, 5.887], [5.815, 4.517, 2.63], [1.757, 1.16, 4.586], [2.027, 8.445, 0.563], [7.453, 3.911, 0.998], [10.37, 5.891, 3.769], [7.661, 1.081, 1.265], [8.439, 8.286, 8.58], [0.616, 4.26, 9.482], [6.429, 1.475, 6.432], [3.967, 9.191, 4.622], [3.618, 0.404, 9.445], [2.098, 5.722, 0.965], [3.993, 9.295, 1.942], [7.086, 8.787, 0.661], [2.31, 6.994, 4.447], [8.494, 2.378, 5.884], [9.801, 2.058, 0.201], [0.796, 9.595, 8.714], [7.888, 3.318, 3.639], [7.358, 5.894, 4.357], [1.901, 2.172, 9.601], [0.833, 8.117, 6.393], [0.23, 3.504, 4.637], [10.004, 4.487, 1.286], [9.901, 1.075, 2.622], [1.034, 6.952, 9.145], [4.222, 1.271, 5.678], [8.836, 5.696, 9.346], [7.608, 2.926, 8.469], [9.228, 0.594, 7.727], [2.024, 0.541, 1.288], [9.983, 7.277, 0.726], [9.875, 9.752, 4.893], [2.289, 3.04, 1.492], [4.794, 1.766, 1.328], [2.36, 1.267, 7.267], [7.036, 6.319, 6.956], [9.092, 4.926, 6.188], [8.927, 7.517, 5.536], [4.945, 9.533, 6.978], [4.299, 2.941, 8.292], [4.545, 6.849, 5.879], [0.244, 3.063, 7.263], [3.333, 4.669, 3.545], [6.613, 9.109, 3.603], [6.269, 5.277, 9.436], [9.581, 9.692, 0.625], [7.516, 9.555, 5.951]], "Si": [[9.734, 3.437, 5.995], [7.048, 2.555, 5.067], [8.096, 6.119, 5.795], [2.397, 9.465, 1.785], [3.81, 7.629, 4.603], [2.692, 1.71, 5.713], [9.256, 0.833, 1.179]]}}, "run_times": ["melt and quench on the learned potential PET-MAD-S 1.6 (with VASP's single points, to correct its pressure), 6 runs (97 to 102 atoms): 4,460 to 7,865 s each on 4 vCPUs (AMD EPYC).", "r²SCAN+rVV10 relaxation in VASP, 6 runs (97 to 102 atoms): 240 to 685 s each on 16 vCPUs (AMD EPYC, Intel Xeon).", "r²SCAN response to a field in VASP, 4 runs (97 to 102 atoms): 1,081 to 1,826 s each on 16 vCPUs (AMD EPYC).", "r²SCAN+rVV10 force constants in VASP, 4 runs (97 to 102 atoms): 474 to 923 s each on 16 vCPUs (AMD EPYC, Intel Xeon).", "r²SCAN+rVV10 elastic constants in VASP, 6 runs (97 to 102 atoms): 848 to 1,227 s each on 16 vCPUs (AMD EPYC, Intel Xeon).", "HSE06 levels in VASP, 4 runs (97 to 102 atoms): 127 to 282 s each on 16 vCPUs (AMD EPYC, Intel Xeon).", "r²SCAN optical spectrum in VASP, 4 runs (97 to 102 atoms): 406 to 984 s each on 16 vCPUs (AMD EPYC, Intel Xeon)."]}